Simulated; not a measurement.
{"material": "amorphous Al₀.₈Ga₀.₂O₁.₅ on monolayer MoSe₂", "family": "amorphous insulators on monolayer channels", "design": {"channel": "MoSe2", "host": "Al", "guest": "Ga", "share": 0.2, "nitrogen": 0}, "what": "one periodic stack of amorphous Al₀.₈Ga₀.₂O₁.₅ and monolayer MoSe₂, with two interfaces", "formula": "Al48Ga12Mo12H8O94Se24", "method": "A stack is periodic, with one perfect trigonal prismatic sheet of 12 formula units between the two faces of a film of the insulator. The film was melted and quenched alone by the learned potential PET-MAD, with every mass set to 25 u, and four hydrogens on each face, which extra anions balance (two H₂O in an oxide). Restraints kept it within 21 Å, the anions apart, and each hydrogen on an anion near its face. That potential, with D3's dispersion, laid the sheet on the film and set the stack's height. Then r²SCAN+rVV10 relaxed its atoms for up to about eight steps at Γ, and r²SCAN at one other k-point lined up the sheet and the film's middle by the potentials at their atoms. The insulator's edges are medians over 6 cells of the glass alone, which PET-MAD quenched and r²SCAN relaxed. They are from PBE0 with 1/ε∞ of exact exchange, in one snapshot of PET-MAD's zero-point and 300 K vibrations. The sheet is cut from the 2H crystal, as r²SCAN+rVV10 relaxes that. Its edges are the free sheet's in HSE06, each moved as spin–orbit coupling moves r²SCAN's. The code is our DFT code, but for the crystal, the spin–orbit shifts and the glass's ε∞, which are VASP's.", "check_against_measurements": {"summary": "This method failed its check, against 20 barriers for holes by photoemission on MoS₂ and WS₂ of one or more layers. A change of insulator was 1.31 eV off (root mean square), where 0.5 was allowed and predicting no change gives 1.28. The values were 1.0 eV off, and the worst, one each of TiO₂ and ZnO, 2.5 eV. Three changes of channel on silica were 0.95 eV off, against 0.57. Six conduction edges by internal photoemission were from 0.4 eV too low to 1.4 eV too high. These figures are from before hydrogen was tethered to the anions in the melt. The channel's gap, which the barrier for electrons subtracts, is unchecked, as are the density, the permittivity and the bonds.", "properties": {}}, "caveats": ["The barriers rest on the dipoles of the film's faces, which the potential and the assumed amount of hydrogen set, and the standard errors leave that out. The potential feels no long-range field, and nothing keeps a film unpolarised. So a stack's barriers are for the film's middle, between faces whose own can differ by 2 eV. An insulator that is grown on a sheet may meet it quite differently, and its screening of the sheet's gap isn't included.", "A stack has a gap if r²SCAN gives it over 0.3 eV at its one k-point. The others are averaged in, and the mean is unsound if they are the majority.", "By our own rule, a cell is partly crystallised if its cations' strongest Bragg peak is over half a perfect crystal's. Glassy ones have 0.15 to 0.4 of it, and some lie between.", "The hybrid's gaps of these glasses can miss those of real films by about 2 eV either way. Silica's is 9.9 eV against a measured 8.9 (Afanas'ev and Stesmans, 2000).", "The quick quench leaves defects in some films, such as molecules of water, or silicon with under four anions."], "this_stack": {"electron_barrier_ev": 0.437, "hole_barrier_ev": 4.366, "r2scan_gap_at_one_k_point_ev": 1.99}, "mean_of_all_stacks": {"electron_barrier_ev": 1.09, "hole_barrier_ev": 3.712, "percent_with_a_gap": 100.0}, "partly_crystallised": false, "strongest_bragg_peak_of_the_cations": 0.209, "closest_pair_across_without_hydrogen": {"atoms": "Se–O", "angstrom": 2.98}, "hydrogens_on_no_anion": 0, "oxygens_with_two_or_more_hydrogens": 0, "quench_ps": 15.0, "structure_from_learned_potential": {"lattice_angstrom": [[11.46, 0.0, 0.0], [-5.73, 9.924, 0.0], [0.0, 0.0, 25.977]], "sites_fractional": [["Mo", 0.1863, 0.6798, 0.061], ["Se", 0.8513, 0.3444, 0.9978], ["Se", 0.8511, 0.3448, 0.1256], ["Mo", 0.3518, 0.0122, 0.0616], ["Se", 0.0178, 0.6789, 0.9977], ["Se", 0.0169, 0.6773, 0.1233], ["Mo", 0.1855, 0.1798, 0.0617], ["Se", 0.8513, 0.8455, 0.9978], ["Se", 0.852, 0.8461, 0.1255], ["Mo", 0.353, 0.5138, 0.0624], ["Se", 0.0188, 0.1793, 0.9979], ["Se", 0.0176, 0.1785, 0.1253], ["Mo", 0.5187, 0.8462, 0.0617], ["Se", 0.1859, 0.5119, 0.9981], ["Se", 0.1846, 0.5135, 0.1252], ["Mo", 0.5206, 0.3465, 0.0614], ["Se", 0.1854, 0.0135, 0.9976], ["Se", 0.1848, 0.0126, 0.1252], ["Mo", 0.6856, 0.6787, 0.0618], ["Se", 0.3534, 0.3484, 0.9991], ["Se", 0.3544, 0.346, 0.1245], ["Mo", 0.8514, 0.0121, 0.0616], ["Se", 0.5191, 0.6793, 0.9982], ["Se", 0.5195, 0.6804, 0.126], ["Mo", 0.685, 0.1783, 0.0617], ["Se", 0.3527, 0.8466, 0.9974], ["Se", 0.3516, 0.8456, 0.1253], ["Mo", 0.8499, 0.5103, 0.0613], ["Se", 0.5185, 0.1789, 0.998], ["Se", 0.5183, 0.1782, 0.1254], ["Mo", 0.0181, 0.8464, 0.0613], ["Se", 0.6856, 0.5129, 0.9976], ["Se", 0.6855, 0.5122, 0.1256], ["Mo", 0.018, 0.3453, 0.0619], ["Se", 0.6851, 0.0121, 0.9978], ["Se", 0.685, 0.0122, 0.1254], ["Al", 0.5506, 0.1879, 0.4094], ["O", 0.218, 0.0487, 0.7284], ["Al", 0.0602, 0.526, 0.6199], ["Al", 0.8827, 0.6107, 0.7708], ["Al", 0.3475, 0.4998, 0.4938], ["O", 0.0358, 0.5047, 0.3859], ["O", 0.6575, 0.7487, 0.2984], ["O", 0.8358, 0.8082, 0.3872], ["Al", 0.9011, 0.7544, 0.4379], ["Al", 0.1321, 0.9067, 0.276], ["O", 0.3124, 0.3077, 0.3208], ["Al", 0.0649, 0.112, 0.3665], ["Al", 0.7169, 0.5978, 0.6598], ["O", 0.1559, 0.8105, 0.2296], ["O", 0.0907, 0.9022, 0.5863], ["Al", 0.5779, 0.2065, 0.8119], ["O", 0.8907, 0.0573, 0.3739], ["O", 0.4047, 0.9671, 0.6685], ["Al", 0.4334, 0.5364, 0.661], ["Al", 0.5905, 0.3014, 0.6667], ["O", 0.1893, 0.5868, 0.5746], ["O", 0.9821, 0.8853, 0.6745], ["O", 0.963, 0.5163, 0.7585], ["O", 0.9318, 0.8393, 0.4981], ["O", 0.7339, 0.0172, 0.2744], ["O", 0.2199, 0.8751, 0.3271], ["O", 0.871, 0.182, 0.6331], ["O", 0.7467, 0.1221, 0.5452], ["Ga", 0.589, 0.581, 0.4356], ["O", 0.4204, 0.8387, 0.5829], ["Ga", 0.7871, 0.2542, 0.5949], ["O", 0.8313, 0.6413, 0.608], ["O", 0.137, 0.6118, 0.2873], ["O", 0.8785, 0.1084, 0.8201], ["O", 0.4201, 0.2118, 0.6855], ["O", 0.7891, 0.9897, 0.4659], ["O", 0.5708, 0.5386, 0.887], ["O", 0.3327, 0.3949, 0.7008], ["O", 0.2666, 0.7653, 0.7314], ["Al", 0.3702, 0.6617, 0.5868], ["Al", 0.1468, 0.6527, 0.5202], ["Al", 0.4878, 0.918, 0.4096], ["Al", 0.7533, 0.9063, 0.4036], ["Al", 0.4107, 0.16, 0.5183], ["O", 0.4914, 0.5443, 0.7833], ["O", 0.2105, 0.3466, 0.2161], ["O", 0.237, 0.8254, 0.5072], ["Al", 0.836, 0.9374, 0.8187], ["O", 0.9367, 0.271, 0.4606], ["O", 0.3938, 0.2706, 0.5598], ["O", 0.153, 0.2579, 0.4079], ["O", 0.3231, 0.7562, 0.3881], ["Al", 0.582, 0.4849, 0.8261], ["O", 0.7118, 0.3398, 0.7136], ["O", 0.4968, 0.2313, 0.3469], ["Al", 0.8489, 0.5378, 0.5532], ["Al", 0.6161, 0.4163, 0.3545], ["O", 0.4608, 0.0599, 0.7728], ["O", 0.6817, 0.8578, 0.5512], ["Ga", 0.1269, 0.5866, 0.7212], ["O", 0.5009, 0.8901, 0.476], ["Al", 0.1055, 0.8748, 0.5156], ["O", 0.4778, 0.1118, 0.8686], ["O", 0.9961, 0.0045, 0.7835], ["Ga", 0.2936, 0.764, 0.3147], ["O", 0.3763, 0.6586, 0.6565], ["Al", 0.0267, 0.1846, 0.7728], ["O", 0.4295, 0.5275, 0.5941], ["Ga", 0.0052, 0.7579, 0.6306], ["Al", 0.375, 0.9646, 0.8315], ["O", 0.6155, 0.9584, 0.6431], ["O", 0.0452, 0.1412, 0.3006], ["O", 0.0697, 0.6562, 0.658], ["O", 0.3289, 0.5195, 0.4287], ["Al", 0.0372, 0.0, 0.623], ["O", 0.9323, 0.3126, 0.3022], ["O", 0.136, 0.5499, 0.4699], ["Ga", 0.5258, 0.4475, 0.5641], ["O", 0.9663, 0.8494, 0.2892], ["O", 0.7588, 0.8237, 0.7646], ["Al", 0.9002, 0.827, 0.7332], ["Al", 0.9944, 0.2633, 0.6799], ["Al", 0.6056, 0.8768, 0.3019], ["O", 0.2489, 0.5513, 0.768], ["O", 0.0799, 0.1819, 0.7043], ["Al", 0.9673, 0.4365, 0.4465], ["Al", 0.1262, 0.9637, 0.7839], ["Al", 0.8318, 0.3372, 0.7549], ["O", 0.7551, 0.591, 0.4474], ["O", 0.8526, 0.4408, 0.4891], ["O", 0.4606, 0.0588, 0.5506], ["O", 0.932, 0.2619, 0.7419], ["O", 0.6475, 0.1127, 0.4283], ["Al", 0.6928, 0.4149, 0.4688], ["Al", 0.7488, 0.9991, 0.5991], ["O", 0.59, 0.4417, 0.6379], ["O", 0.2802, 0.2402, 0.893], ["O", 0.4979, 0.4958, 0.4956], ["Al", 0.0626, 0.4574, 0.3236], ["Al", 0.2515, 0.2089, 0.6872], ["O", 0.443, 0.8111, 0.2809], ["O", 0.2257, 0.4893, 0.3448], ["O", 0.7811, 0.8554, 0.875], ["Al", 0.3736, 0.0562, 0.7158], ["O", 0.8213, 0.651, 0.7136], ["O", 0.6002, 0.6483, 0.6845], ["O", 0.2436, 0.0087, 0.8331], ["O", 0.7475, 0.5473, 0.8103], ["Al", 0.5091, 0.0188, 0.6126], ["Al", 0.2219, 0.5824, 0.4055], ["O", 0.1917, 0.0608, 0.3725], ["O", 0.0105, 0.6721, 0.5384], ["Ga", 0.8122, 0.7321, 0.3182], ["Al", 0.5927, 0.6998, 0.7486], ["Al", 0.57, 0.7934, 0.4998], ["Ga", 0.2058, 0.1931, 0.5475], ["O", 0.2455, 0.09, 0.2684], ["O", 0.1905, 0.2902, 0.7967], ["Al", 0.3453, 0.7261, 0.7818], ["O", 0.6255, 0.7514, 0.4439], ["O", 0.3963, 0.0105, 0.4078], ["Al", 0.4022, 0.9006, 0.5241], ["O", 0.1788, 0.1618, 0.621], ["O", 0.3509, 0.8078, 0.8373], ["Al", 0.3084, 0.4071, 0.3745], ["O", 0.2331, 0.0593, 0.5079], ["Al", 0.768, 0.1308, 0.4744], ["O", 0.4987, 0.4655, 0.3823], ["O", 0.0779, 0.8163, 0.4326], ["Ga", 0.4439, 0.8295, 0.6855], ["O", 0.4935, 0.3043, 0.8172], ["Al", 0.3096, 0.4368, 0.7667], ["O", 0.0048, 0.7903, 0.7756], ["O", 0.6908, 0.3648, 0.4025], ["O", 0.7267, 0.5508, 0.3182], ["O", 0.0862, 0.4413, 0.6704], ["O", 0.7437, 0.2551, 0.8101], ["O", 0.6201, 0.202, 0.6222], ["O", 0.406, 0.6612, 0.5197], ["O", 0.6084, 0.9001, 0.371], ["O", 0.5248, 0.2518, 0.4698], ["Ga", 0.1966, 0.2284, 0.2635], ["O", 0.6774, 0.4512, 0.5378], ["O", 0.5037, 0.7881, 0.7486], ["Ga", 0.8778, 0.138, 0.3073], ["O", 0.8982, 0.4355, 0.5918], ["O", 0.2113, 0.3479, 0.5137], ["O", 0.0319, 0.1141, 0.5132], ["Al", 0.0779, 0.2473, 0.4692], ["O", 0.893, 0.9816, 0.5957], ["Ga", 0.8694, 0.9474, 0.5221], ["Al", 0.3289, 0.1629, 0.3286], ["Al", 0.3635, 0.1782, 0.8591], ["Al", 0.2159, 0.922, 0.3927], ["H", 0.5848, 0.6567, 0.2993], ["H", 0.104, 0.7868, 0.1984], ["H", 0.2746, 0.4357, 0.2281], ["H", 0.1065, 0.6539, 0.2616], ["H", 0.2302, 0.2665, 0.8702], ["H", 0.486, 0.4995, 0.9046], ["H", 0.8227, 0.1516, 0.8227], ["H", 0.7292, 0.7595, 0.8804]]}, "structure_after_r2scan": {"lattice_angstrom": [[11.46, 0.0, 0.0], [-5.73, 9.924, 0.0], [0.0, 0.0, 25.977]], "sites_fractional": [["Mo", 0.2732, 0.6821, 0.054], ["Se", 0.9381, 0.3471, 0.9912], ["Se", 0.939, 0.3484, 0.1194], ["Mo", 0.4385, 0.0149, 0.0552], ["Se", 0.1043, 0.6809, 0.9907], ["Se", 0.1058, 0.6798, 0.1177], ["Mo", 0.2713, 0.1814, 0.0555], ["Se", 0.9377, 0.8472, 0.9911], ["Se", 0.9393, 0.8481, 0.1195], ["Mo", 0.4389, 0.515, 0.0556], ["Se", 0.1039, 0.1802, 0.9916], ["Se", 0.1028, 0.1794, 0.1188], ["Mo", 0.6053, 0.8496, 0.0556], ["Se", 0.2727, 0.5137, 0.9906], ["Se", 0.2721, 0.5167, 0.1183], ["Mo", 0.6063, 0.3488, 0.0563], ["Se", 0.2719, 0.0159, 0.9911], ["Se", 0.2719, 0.0144, 0.119], ["Mo", 0.7724, 0.681, 0.0558], ["Se", 0.44, 0.3478, 0.9926], ["Se", 0.4382, 0.3481, 0.1198], ["Mo", 0.937, 0.0134, 0.0552], ["Se", 0.6062, 0.6834, 0.9926], ["Se", 0.6055, 0.6822, 0.1196], ["Mo", 0.7724, 0.1811, 0.0558], ["Se", 0.4401, 0.8499, 0.9906], ["Se", 0.4374, 0.848, 0.1192], ["Mo", 0.9372, 0.5137, 0.0549], ["Se", 0.6069, 0.1827, 0.9922], ["Se", 0.6052, 0.1805, 0.1198], ["Mo", 0.105, 0.8482, 0.0549], ["Se", 0.7707, 0.5143, 0.9912], ["Se", 0.7729, 0.515, 0.12], ["Mo", 0.1052, 0.3479, 0.0552], ["Se", 0.7713, 0.0151, 0.9912], ["Se", 0.7719, 0.0146, 0.1199], ["Al", 0.5336, 0.1878, 0.4111], ["O", 0.1959, 0.0473, 0.7308], ["Al", 0.0386, 0.5233, 0.6213], ["Al", 0.8631, 0.6099, 0.7722], ["Al", 0.3286, 0.4992, 0.4959], ["O", 0.018, 0.504, 0.3871], ["O", 0.6389, 0.7498, 0.3002], ["O", 0.8135, 0.8055, 0.3895], ["Al", 0.8799, 0.7534, 0.44], ["Al", 0.1124, 0.9046, 0.2781], ["O", 0.2938, 0.3053, 0.3238], ["Al", 0.0488, 0.1137, 0.3671], ["Al", 0.6965, 0.5956, 0.6614], ["O", 0.1388, 0.8095, 0.2321], ["O", 0.072, 0.9052, 0.5855], ["Al", 0.5563, 0.2058, 0.8146], ["O", 0.8741, 0.0559, 0.3748], ["O", 0.3829, 0.966, 0.6704], ["Al", 0.4124, 0.5342, 0.6624], ["Al", 0.5684, 0.2992, 0.6682], ["O", 0.1686, 0.5826, 0.5762], ["O", 0.9622, 0.881, 0.6742], ["O", 0.9427, 0.515, 0.7595], ["O", 0.9114, 0.8382, 0.5002], ["O", 0.7152, 0.0176, 0.2764], ["O", 0.1957, 0.8702, 0.3304], ["O", 0.8475, 0.1782, 0.6356], ["O", 0.7264, 0.1207, 0.547], ["Ga", 0.5696, 0.5822, 0.4373], ["O", 0.3976, 0.8367, 0.5842], ["Ga", 0.764, 0.2509, 0.5973], ["O", 0.8083, 0.6387, 0.6089], ["O", 0.1175, 0.6089, 0.2878], ["O", 0.8539, 0.105, 0.8205], ["O", 0.3982, 0.2102, 0.6875], ["O", 0.7715, 0.9907, 0.4673], ["O", 0.5537, 0.5444, 0.8858], ["O", 0.3103, 0.3929, 0.7021], ["O", 0.2458, 0.7635, 0.7324], ["Al", 0.349, 0.6597, 0.5885], ["Al", 0.1259, 0.6508, 0.5226], ["Al", 0.4657, 0.9141, 0.4107], ["Al", 0.735, 0.9074, 0.4051], ["Al", 0.3917, 0.1603, 0.5193], ["O", 0.471, 0.5438, 0.7833], ["O", 0.2241, 0.3437, 0.2135], ["O", 0.2146, 0.8234, 0.5091], ["Al", 0.8134, 0.9346, 0.8195], ["O", 0.9179, 0.2716, 0.4628], ["O", 0.3738, 0.2691, 0.5613], ["O", 0.134, 0.2575, 0.4097], ["O", 0.304, 0.7548, 0.3892], ["Al", 0.5615, 0.4841, 0.8262], ["O", 0.6927, 0.3387, 0.7138], ["O", 0.4793, 0.2304, 0.3493], ["Al", 0.8272, 0.5333, 0.5552], ["Al", 0.5967, 0.4151, 0.3564], ["O", 0.4379, 0.059, 0.7754], ["O", 0.6611, 0.8576, 0.5527], ["Ga", 0.1064, 0.5855, 0.7222], ["O", 0.4791, 0.8883, 0.4774], ["Al", 0.0885, 0.8804, 0.5148], ["O", 0.4562, 0.1141, 0.871], ["O", 0.9759, 0.0051, 0.7866], ["Ga", 0.2712, 0.7628, 0.3149], ["O", 0.3564, 0.6573, 0.658], ["Al", 0.0037, 0.1825, 0.7747], ["O", 0.4081, 0.5257, 0.5955], ["Ga", 0.9866, 0.7545, 0.6271], ["Al", 0.3525, 0.9654, 0.8352], ["O", 0.5927, 0.9556, 0.6446], ["O", 0.0311, 0.1455, 0.3011], ["O", 0.0496, 0.6551, 0.6585], ["O", 0.3105, 0.5192, 0.4307], ["Al", 0.0172, 0.9987, 0.6243], ["O", 0.9149, 0.3113, 0.3042], ["O", 0.1167, 0.551, 0.4714], ["Ga", 0.5061, 0.4459, 0.5658], ["O", 0.9485, 0.8521, 0.2934], ["O", 0.7408, 0.8242, 0.7639], ["Al", 0.8809, 0.8238, 0.7329], ["Al", 0.9728, 0.2612, 0.6817], ["Al", 0.5862, 0.8773, 0.3034], ["O", 0.2285, 0.5511, 0.7692], ["O", 0.0568, 0.1784, 0.706], ["Al", 0.9483, 0.4368, 0.4475], ["Al", 0.1041, 0.9633, 0.7867], ["Al", 0.8103, 0.3359, 0.7563], ["O", 0.7346, 0.5909, 0.4503], ["O", 0.8358, 0.4449, 0.4905], ["O", 0.438, 0.0568, 0.5519], ["O", 0.9115, 0.2617, 0.7435], ["O", 0.6298, 0.1135, 0.4307], ["Al", 0.6735, 0.4147, 0.4705], ["Al", 0.7281, 0.9978, 0.6013], ["O", 0.5686, 0.4398, 0.6393], ["O", 0.2683, 0.2574, 0.8922], ["O", 0.4794, 0.4959, 0.4976], ["Al", 0.0457, 0.4566, 0.3247], ["Al", 0.2293, 0.2068, 0.6895], ["O", 0.4236, 0.813, 0.2831], ["O", 0.2081, 0.4887, 0.3466], ["O", 0.7495, 0.8489, 0.8743], ["Al", 0.3515, 0.0547, 0.7182], ["O", 0.801, 0.6479, 0.7148], ["O", 0.5795, 0.6464, 0.6856], ["O", 0.2216, 0.0109, 0.836], ["O", 0.7265, 0.5439, 0.8107], ["Al", 0.4858, 0.0161, 0.6142], ["Al", 0.2034, 0.5813, 0.4068], ["O", 0.1738, 0.061, 0.375], ["O", 0.9914, 0.6685, 0.5449], ["Ga", 0.7923, 0.732, 0.3202], ["Al", 0.5736, 0.7005, 0.7495], ["Al", 0.5495, 0.7931, 0.5013], ["Ga", 0.1864, 0.1928, 0.5494], ["O", 0.2279, 0.0862, 0.2714], ["O", 0.1683, 0.2895, 0.7975], ["Al", 0.3249, 0.7261, 0.7834], ["O", 0.6054, 0.752, 0.4457], ["O", 0.377, 0.0095, 0.4099], ["Al", 0.3804, 0.899, 0.5253], ["O", 0.1588, 0.1609, 0.6227], ["O", 0.3296, 0.8088, 0.8383], ["Al", 0.2904, 0.4064, 0.3765], ["O", 0.2151, 0.0616, 0.5074], ["Al", 0.7494, 0.1308, 0.4765], ["O", 0.4793, 0.4629, 0.3852], ["O", 0.0583, 0.8183, 0.4358], ["Ga", 0.4232, 0.8287, 0.6871], ["O", 0.4728, 0.3041, 0.8179], ["Al", 0.2882, 0.4361, 0.7682], ["O", 0.984, 0.7898, 0.7769], ["O", 0.6739, 0.3655, 0.4044], ["O", 0.707, 0.551, 0.3206], ["O", 0.0653, 0.4392, 0.6718], ["O", 0.7215, 0.253, 0.8111], ["O", 0.5963, 0.1986, 0.6236], ["O", 0.3862, 0.6606, 0.5214], ["O", 0.59, 0.9011, 0.3727], ["O", 0.506, 0.2521, 0.471], ["Ga", 0.1845, 0.2273, 0.2642], ["O", 0.656, 0.445, 0.5398], ["O", 0.4836, 0.7879, 0.7499], ["Ga", 0.8614, 0.1371, 0.3081], ["O", 0.876, 0.4314, 0.5939], ["O", 0.192, 0.3472, 0.5153], ["O", 0.0126, 0.113, 0.515], ["Al", 0.0581, 0.246, 0.4708], ["O", 0.873, 0.9815, 0.5973], ["Ga", 0.8488, 0.9467, 0.524], ["Al", 0.3117, 0.1613, 0.3309], ["Al", 0.3427, 0.1816, 0.8613], ["Al", 0.1963, 0.9219, 0.3951], ["H", 0.5673, 0.6579, 0.2959], ["H", 0.1537, 0.8396, 0.197], ["H", 0.291, 0.4333, 0.224], ["H", 0.0892, 0.646, 0.2592], ["H", 0.2101, 0.2725, 0.8694], ["H", 0.4725, 0.5038, 0.9059], ["H", 0.7987, 0.1484, 0.8239], ["H", 0.6958, 0.7534, 0.8815]]}, "definitions": "The barrier for holes is the channel's valence edge less the insulator's, and that for electrons is the insulator's conduction edge less the channel's. By our own rule, the glass's valence edge passes over one filled level for every 20 anions, which in oxides usually puts it 0.2 to 0.7 eV under the highest, and with nitrogen can put it further. Its conduction edge passes over up to as many empty levels that are spread over fewer than ten atoms.", "run_times": ["r²SCAN and HSE06 on the channel in our DFT code, 2 runs (3 to 12 atoms): 10 to 58 s each on 16 vCPUs (AMD EPYC).", "melt, quench and vibrations of the glass with PET-MAD, 6 runs (125 atoms): 2,874 to 4,564 s each on 4 vCPUs (AMD EPYC).", "r²SCAN relaxation of the glass in our DFT code, 6 runs (125 atoms): 117 to 201 s each on 16 vCPUs (AMD EPYC).", "levels of the glass in our DFT code, once with HSE06 and twice with dielectric-dependent PBE0, 6 runs (125 atoms): 174 to 413 s each on 16 vCPUs (AMD EPYC, Intel Xeon).", "melt and quench of the film with PET-MAD, 16 runs (162 atoms): 1,390 to 3,641 s each on 4 vCPUs (AMD EPYC, Intel Xeon).", "relaxation of the sheet on the film with PET-MAD and D3, 16 runs (198 atoms): 428 to 922 s each on 4 vCPUs (AMD EPYC, Intel Xeon).", "r²SCAN+rVV10 relaxation of the stack in our DFT code, 16 runs (198 atoms): 62 to 133 s each on 16 vCPUs (AMD EPYC)."]}